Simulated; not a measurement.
{"formula": "Mg2PaOsO8", "space_group": "Cmmm", "property": "effective masses", "method": {"name": "r²SCAN without spin–orbit coupling or phonons, as the bare bands' conductivity masses, averaged over each edge's carriers at 300 K", "program": "The DFT code and BoltzTraP2 26.3.1"}, "notes": ["A carrier's mass is the harmonic mean over directions.", "The distance to the next band is the least at one k-point, among the states within 0.1 eV of the edge.", "The moments are held in their order, which a real crystal may have lost at 300 K. Another order, even of nearly the same energy, can halve or double a heavy mass.", "In reality an actinide's 5f bands are much changed by spin–orbit coupling and by correlation, which are left out, so the figures for any edge that is made of them are only a rough guide.", "The remaining notes are on the crystal's structure and ground state.", "Few compounds of Pa have been made, so a missing competing phase is likelier than usual.", "The magnetic orders were compared without spin–orbit coupling, which is strong on Os, and can change which is lowest.", "r²SCAN can choose the wrong magnetic order, or give one to a crystal that really has none."], "caution": "Some of these results are doubtful; see the notes after them.", "values": {"electron_mass_mₑ": 3.7, "electron_masses_by_direction_mₑ": {"along b": 1.8, "along a": 4.1, "along c": 47}, "electron_density_of_states_mass_mₑ": 3.7, "effective_density_of_conduction_states_at_300_K_per_cm3": 1.8e+20, "distance_to_the_next_conduction_band_of_its_spin_eV": 0.24, "hole_mass_mₑ": 1.9, "hole_masses_by_direction_mₑ": {"along c": 0.81, "along a": 6.2, "along b": 6.4}, "hole_density_of_states_mass_mₑ": 4.4, "effective_density_of_valence_states_at_300_K_per_cm3": 2.3e+20, "distance_to_the_next_valence_band_of_its_spin_eV": 0.59}, "structure": {"cell": {"a": 6.564, "b": 6.646, "c": 6.556}, "sites": [["Mg", "4k", 0, 0, 0.2554], ["Pa", "2b", 0.5, 0, 0], ["Os", "2c", 0.5, 0, 0.5], ["O", "4g", 0.1945, 0, 0], ["O", "4h", 0.2236, 0, 0.5], ["O", "8n", 0, 0.3049, 0.2844]], "relaxed_in": "r²SCAN", "starting_structure": "a calculated one from the Alexandria database"}, "ground_state": {"method": "r²SCAN", "program": "dft", "energy_above_hull_meV_per_atom": 35, "magnetic_order": "antiferromagnetic"}, "notes_on_the_results": {"notes": ["The gap of these bands, 0.34 eV, is well under HSE06's, 1.41, but HSE06 can overstate the gaps of such compounds, so either may be the nearer.", "The real crystal may be a metal, without these band edges.", "The magnetic cell is twice as large as the crystal's primitive cell. That folds the bands, so the next band can be the same one, brought from another wavevector.", "The remaining notes are on the crystal's structure and ground state.", "Without a U, the gap in r²SCAN of a compound with moments on an open d shell can be several times too narrow."], "on_the_method": {"known_error": "We have no test on magnets or on bands as narrow as its electrons', whose masses depend strongly on the functional, and whose real carriers often hop as small polarons."}}, "run_times": {"this_property": ["r²SCAN single point with band energies, 6 runs (24 atoms, 324 k-points, spin-polarised): from 24 s (bands at 48 k-points) to 2.2 min (bands at 320 k-points) on 16 vCPUs, summing to 6.7 min.", "BoltzTraP2, band interpolation and Boltzmann transport (24 atoms, 8 bands, 518 irreducible k-points): 8 s on 4 vCPUs (AMD EPYC).", "Together these used 1.8 vCPU-hours."]}}